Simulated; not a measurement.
{"material": "amorphous Al₀.₈Si₀.₂O₁.₆ on InGaAs₂", "family": "amorphous insulators on silicon, germanium and other cubic channels", "design": {"channel": "InGaAs2", "host": "Al", "guest": "Si", "share": 0.2, "nitrogen": 0}, "what": "one periodic stack of amorphous Al₀.₈Si₀.₂O₁.₆ and InGaAs₂(001), with two interfaces", "formula": "Al52Ga24In24As40O116Si13", "method": "A stack is periodic, with two abrupt interfaces on InGaAs₂(001), and has no native oxide, interlayer, hydrogen or fixed charge. Both of the channel's faces end in Ga and In. The insulator has just enough extra anions to take the electrons of the faces' cut bonds. The channel is an unstrained, ordered cell of eight atoms, and not a random alloy. The insulator was melted and quenched between the faces by the learned potential PET-MAD, with every mass set to 25 u, under restraints that keep the channel whole, its back bonds free of anions, the anions apart and the film unpolarised. Then r²SCAN relaxed it for up to about eight steps at one k-point, with the channel's inner planes held, and lined up the two sides by the potentials at their atoms. The insulator's edges are medians over 6 cells of the glass alone, which PET-MAD quenched and r²SCAN relaxed. They are from PBE0 with 1/ε∞ of exact exchange, in one snapshot of PET-MAD's zero-point and 300 K vibrations. The channel's edges are HSE06's at r²SCAN's lattice, with the valence edge raised as spin–orbit coupling raises r²SCAN's. The code is our DFT code, but for the channel's lattice and spin–orbit shift and the glass's ε∞, which are VASP's.", "check_against_measurements": {"summary": "This method failed its check, against internal photoemission from one group on 12 channels and photoemission from seven groups on silicon. Between channels, a change in the insulator's conduction edge over the channel's valence edge was 0.68 eV off (root mean square), where 0.5 was allowed and predicting no change gives 0.70. A change of insulator was 0.69 eV off for electrons, against 0.64, and 0.87 for holes, against 0.92. Without silica, both were about twice as far off as predicting no change. Against internal photoemission, the conduction edges of insulators other than silica lay 0.5 eV too low on silicon, on average, and 0.5 eV too high on germanium. Barriers for holes were 0.7 eV too high on average, and Al₂O₃'s and HfO₂'s on silicon 0.9 to 2.3 eV too high. Nine of the alloy channels weren't compared, SiGe among them. The channel's gap, which the barrier for electrons subtracts, is unchecked, as are the density, the permittivity and the bonds.", "properties": {}}, "caveats": ["The potential feels no long-range field, and it sets where the ions near the interface end up, and so the interface's dipole. Melting eight pairs again in r²SCAN moved their mean barriers by up to 0.7 eV, and the standard errors leave that out.", "A stack has a gap if r²SCAN gives it over 0.3 eV at its one k-point. The others are averaged in, and the mean is unsound if they are the majority.", "By our own rule, a cell is partly crystallised if its cations' strongest Bragg peak is over half a perfect crystal's. Glassy ones have 0.15 to 0.4 of it, and some lie between.", "The hybrid's gaps of these glasses can miss those of real films by about 2 eV either way. Silica's is 9.9 eV against a measured 8.9 (Afanas'ev and Stesmans, 2000)."], "against_photoemission": "This very pair wasn't compared. In the check's Al₂O₃ on InGaAs₂, the insulator's conduction edge over the channel's valence edge is 0.27 eV below one group's measured value, and the barrier for holes is 1.33 eV above what follows from that group's gap of the insulator. This design may miss by another amount.", "this_stack": {"electron_barrier_ev": 3.855, "hole_barrier_ev": 3.159, "r2scan_gap_at_one_k_point_ev": 1.563}, "mean_of_all_stacks": {"electron_barrier_ev": 3.652, "hole_barrier_ev": 3.361, "percent_with_a_gap": 100.0}, "partly_crystallised": false, "strongest_bragg_peak_of_the_cations": 0.206, "mean_atom_of_the_channel_faces": {"bonds_to_insulator_anions": 2.188, "bonds_to_insulator_cations": 0.562, "bonds_along_the_face": 0.0, "share_with_under_four_bonds": 0.062}, "largest_force_left_ev_angstrom": 0.414, "quench_ps": 13.8, "structure_from_learned_potential": {"lattice_angstrom": [[11.782, 0.0, 0.0], [0.0, 11.782, 0.0], [0.0, 0.0, 32.999]], "sites_fractional": [["Ga", 0.9622, 0.9909, 0.4466], ["In", 0.2768, 0.2672, 0.4653], ["Ga", 0.0331, 0.5221, 0.4401], ["In", 0.246, 0.7572, 0.4454], ["Ga", 0.5182, 0.9906, 0.4371], ["In", 0.734, 0.2343, 0.44], ["Ga", 0.4832, 0.495, 0.4345], ["In", 0.7828, 0.7622, 0.4484], ["As", 0.1341, 0.3672, 0.4053], ["As", 0.382, 0.1299, 0.4084], ["As", 0.107, 0.8847, 0.4045], ["As", 0.3806, 0.6378, 0.3979], ["As", 0.617, 0.3775, 0.398], ["As", 0.8881, 0.1309, 0.399], ["As", 0.63, 0.8577, 0.3991], ["As", 0.8998, 0.6364, 0.3994], ["Ga", 0.0109, 0.259, 0.3578], ["In", 0.2501, 0.0065, 0.3596], ["Ga", 0.0055, 0.7591, 0.3553], ["In", 0.2495, 0.4979, 0.3573], ["Ga", 0.4959, 0.2477, 0.3574], ["In", 0.752, 0.0004, 0.3563], ["Ga", 0.5029, 0.7511, 0.3547], ["In", 0.7589, 0.5088, 0.3571], ["As", 0.1151, 0.125, 0.3124], ["As", 0.385, 0.375, 0.3124], ["As", 0.1151, 0.625, 0.3124], ["As", 0.385, 0.875, 0.3124], ["As", 0.6151, 0.125, 0.3124], ["As", 0.885, 0.375, 0.3124], ["As", 0.6151, 0.625, 0.3124], ["As", 0.885, 0.875, 0.3124], ["Ga", 0.0, 0.0, 0.2678], ["In", 0.25, 0.25, 0.2678], ["Ga", 0.0, 0.5, 0.2678], ["In", 0.25, 0.75, 0.2678], ["Ga", 0.5, 0.0, 0.2678], ["In", 0.75, 0.25, 0.2678], ["Ga", 0.5, 0.5, 0.2678], ["In", 0.75, 0.75, 0.2678], ["As", 0.1151, 0.375, 0.2231], ["As", 0.385, 0.125, 0.2231], ["As", 0.1151, 0.875, 0.2231], ["As", 0.385, 0.625, 0.2231], ["As", 0.6151, 0.375, 0.2231], ["As", 0.885, 0.125, 0.2231], ["As", 0.6151, 0.875, 0.2231], ["As", 0.885, 0.625, 0.2231], ["Ga", 0.0, 0.25, 0.1785], ["In", 0.25, 0.0, 0.1785], ["Ga", 0.0, 0.75, 0.1785], ["In", 0.25, 0.5, 0.1785], ["Ga", 0.5, 0.25, 0.1785], ["In", 0.75, 0.0, 0.1785], ["Ga", 0.5, 0.75, 0.1785], ["In", 0.75, 0.5, 0.1785], ["As", 0.1151, 0.125, 0.1339], ["As", 0.385, 0.375, 0.1339], ["As", 0.1151, 0.625, 0.1339], ["As", 0.385, 0.875, 0.1339], ["As", 0.6151, 0.125, 0.1339], ["As", 0.885, 0.375, 0.1339], ["As", 0.6151, 0.625, 0.1339], ["As", 0.885, 0.875, 0.1339], ["Ga", 0.0007, 0.9984, 0.0898], ["In", 0.2522, 0.2474, 0.0892], ["Ga", 0.0028, 0.5047, 0.0898], ["In", 0.2526, 0.7484, 0.0883], ["Ga", 0.5028, 0.9979, 0.0925], ["In", 0.7494, 0.2526, 0.0872], ["Ga", 0.4921, 0.5053, 0.0912], ["In", 0.7563, 0.7505, 0.0878], ["As", 0.1296, 0.3872, 0.0442], ["As", 0.3956, 0.1219, 0.0475], ["As", 0.1273, 0.8904, 0.0435], ["As", 0.3733, 0.6097, 0.0434], ["As", 0.6069, 0.3851, 0.048], ["As", 0.8988, 0.1296, 0.0446], ["As", 0.6203, 0.8864, 0.047], ["As", 0.9019, 0.6306, 0.0415], ["Ga", 0.9778, 0.302, 0.0066], ["In", 0.2667, 0.0136, 0.9983], ["Ga", 0.0543, 0.7356, 0.0033], ["In", 0.277, 0.4456, 0.9868], ["Ga", 0.5085, 0.2491, 0.0039], ["In", 0.743, 0.0313, 0.0032], ["Ga", 0.513, 0.7338, 0.0135], ["In", 0.7421, 0.5124, 0.0058], ["O", 0.9228, 0.9082, 0.7138], ["O", 0.8475, 0.5632, 0.8699], ["Al", 0.3888, 0.2798, 0.7426], ["O", 0.7958, 0.4403, 0.6188], ["O", 0.6023, 0.1413, 0.8897], ["Al", 0.9909, 0.6363, 0.873], ["O", 0.8195, 0.2621, 0.498], ["O", 0.5543, 0.9471, 0.4974], ["O", 0.4677, 0.8921, 0.8802], ["Al", 0.4284, 0.559, 0.9063], ["O", 0.9002, 0.0301, 0.7816], ["O", 0.6298, 0.6142, 0.5675], ["O", 0.7427, 0.2971, 0.7391], ["Al", 0.717, 0.5321, 0.8952], ["Si", 0.9416, 0.7736, 0.7286], ["O", 0.7388, 0.4511, 0.5216], ["Al", 0.8733, 0.5168, 0.8187], ["Si", 0.4532, 0.8556, 0.5051], ["O", 0.4949, 0.781, 0.9578], ["O", 0.1779, 0.6209, 0.5592], ["Si", 0.2379, 0.9115, 0.5387], ["O", 0.0025, 0.3588, 0.7158], ["O", 0.1441, 0.7393, 0.8712], ["O", 0.1219, 0.2363, 0.4995], ["Al", 0.8061, 0.8542, 0.8907], ["Al", 0.6943, 0.2589, 0.869], ["Al", 0.6518, 0.5699, 0.517], ["Al", 0.0487, 0.1576, 0.6199], ["Si", 0.7565, 0.6024, 0.744], ["Al", 0.5425, 0.9984, 0.6134], ["O", 0.3344, 0.6555, 0.8828], ["Al", 0.4568, 0.4949, 0.6146], ["O", 0.6351, 0.5779, 0.7239], ["Al", 0.3549, 0.5061, 0.7889], ["O", 0.4278, 0.6567, 0.606], ["O", 0.7003, 0.0023, 0.6234], ["O", 0.0858, 0.549, 0.9036], ["Al", 0.8475, 0.7066, 0.5427], ["Al", 0.6156, 0.2685, 0.7158], ["O", 0.985, 0.9566, 0.5674], ["Al", 0.8091, 0.9986, 0.7399], ["O", 0.3251, 0.5653, 0.9459], ["O", 0.6271, 0.1768, 0.9758], ["O", 0.7723, 0.2674, 0.9126], ["O", 0.9084, 0.4509, 0.4639], ["Al", 0.8752, 0.9493, 0.5301], ["O", 0.3677, 0.1961, 0.8897], ["O", 0.1409, 0.0199, 0.7709], ["O", 0.9932, 0.351, 0.8709], ["O", 0.2771, 0.4634, 0.6089], ["Al", 0.9572, 0.0498, 0.6806], ["O", 0.7303, 0.7247, 0.6308], ["O", 0.5043, 0.0226, 0.9481], ["Al", 0.0735, 0.3963, 0.9109], ["Al", 0.9208, 0.465, 0.5903], ["O", 0.0405, 0.7849, 0.6214], ["O", 0.0579, 0.3992, 0.5945], ["O", 0.766, 0.0584, 0.5326], ["O", 0.226, 0.6594, 0.6686], ["O", 0.9358, 0.7779, 0.8848], ["Al", 0.7585, 0.1379, 0.6429], ["O", 0.5677, 0.8573, 0.5918], ["O", 0.9113, 0.1498, 0.6389], ["O", 0.0819, 0.9523, 0.917], ["O", 0.8574, 0.9037, 0.4758], ["Al", 0.5036, 0.5186, 0.7108], ["O", 0.8597, 0.514, 0.7255], ["Al", 0.3042, 0.247, 0.932], ["O", 0.2606, 0.209, 0.7245], ["Al", 0.7168, 0.853, 0.6059], ["Al", 0.5362, 0.0447, 0.7688], ["O", 0.0305, 0.1655, 0.8182], ["O", 0.4454, 0.4237, 0.8867], ["O", 0.1247, 0.5549, 0.7366], ["O", 0.5416, 0.5086, 0.4881], ["O", 0.1391, 0.6958, 0.9627], ["O", 0.7486, 0.6748, 0.5011], ["O", 0.6631, 0.4205, 0.8632], ["O", 0.1321, 0.2577, 0.6453], ["O", 0.5177, 0.349, 0.5938], ["O", 0.4005, 0.2832, 0.5207], ["O", 0.8634, 0.6002, 0.5791], ["O", 0.3905, 0.3065, 0.9729], ["O", 0.6585, 0.2458, 0.6637], ["O", 0.0064, 0.5909, 0.8205], ["Al", 0.1025, 0.6337, 0.7816], ["Al", 0.7525, 0.2063, 0.5442], ["O", 0.9855, 0.6871, 0.6934], ["O", 0.4177, 0.8007, 0.68], ["Al", 0.004, 0.5165, 0.7047], ["O", 0.2845, 0.9748, 0.7014], ["O", 0.0625, 0.0075, 0.638], ["O", 0.2136, 0.4083, 0.6872], ["O", 0.3893, 0.5171, 0.549], ["O", 0.0339, 0.9393, 0.8332], ["Si", 0.0649, 0.9069, 0.6028], ["O", 0.74, 0.2349, 0.595], ["O", 0.7747, 0.9515, 0.8552], ["Al", 0.631, 0.0682, 0.5078], ["O", 0.1954, 0.8099, 0.5084], ["O", 0.2424, 0.612, 0.8046], ["Al", 0.082, 0.6764, 0.6527], ["Al", 0.11, 0.6853, 0.518], ["O", 0.1311, 0.6187, 0.4696], ["Al", 0.206, 0.6415, 0.9188], ["O", 0.9424, 0.3921, 0.5397], ["Al", 0.0844, 0.3329, 0.5458], ["O", 0.637, 0.0949, 0.4549], ["Si", 0.0375, 0.0384, 0.8009], ["O", 0.2269, 0.1257, 0.9498], ["O", 0.7953, 0.1957, 0.835], ["Al", 0.1983, 0.0677, 0.7264], ["Si", 0.3822, 0.9372, 0.8454], ["O", 0.7315, 0.0099, 0.9411], ["O", 0.5133, 0.1812, 0.7466], ["O", 0.6369, 0.6526, 0.992], ["O", 0.4853, 0.5053, 0.8157], ["Si", 0.2556, 0.5093, 0.5622], ["O", 0.3936, 0.8626, 0.4607], ["O", 0.8076, 0.0752, 0.6953], ["O", 0.4982, 0.7359, 0.5208], ["Al", 0.4738, 0.1598, 0.8587], ["Al", 0.2727, 0.7192, 0.8407], ["O", 0.7305, 0.765, 0.9198], ["O", 0.2069, 0.3605, 0.9313], ["O", 0.3732, 0.9068, 0.5405], ["O", 0.4986, 0.3679, 0.7151], ["Si", 0.4141, 0.9322, 0.6946], ["O", 0.2019, 0.4138, 0.5324], ["O", 0.9747, 0.7318, 0.5204], ["Si", 0.618, 0.0887, 0.9358], ["Al", 0.869, 0.3648, 0.7437], ["O", 0.9005, 0.3798, 0.797], ["O", 0.7617, 0.5728, 0.7914], ["Al", 0.9377, 0.269, 0.833], ["O", 0.4989, 0.0962, 0.578], ["O", 0.36, 0.4241, 0.4604], ["O", 0.34, 0.8329, 0.8181], ["O", 0.8262, 0.3431, 0.0009], ["O", 0.9855, 0.347, 0.9516], ["O", 0.6035, 0.4969, 0.6349], ["O", 0.1934, 0.9018, 0.5844], ["Al", 0.2153, 0.0088, 0.9149], ["Al", 0.3703, 0.6881, 0.6539], ["Al", 0.1323, 0.2745, 0.7008], ["O", 0.3001, 0.9147, 0.9468], ["Al", 0.6177, 0.7071, 0.9426], ["O", 0.0306, 0.7569, 0.7651], ["Si", 0.5258, 0.411, 0.8475], ["O", 0.986, 0.0546, 0.4991], ["Al", 0.257, 0.5423, 0.7053], ["Al", 0.4411, 0.899, 0.9316], ["O", 0.484, 0.9447, 0.7371], ["Si", 0.0911, 0.1156, 0.5216], ["O", 0.4602, 0.0437, 0.8209], ["Al", 0.4948, 0.2323, 0.5593], ["O", 0.3338, 0.3633, 0.7806], ["O", 0.4119, 0.5439, 0.6681], ["Al", 0.4237, 0.428, 0.5091], ["O", 0.7963, 0.8415, 0.5594], ["Si", 0.851, 0.3983, 0.5029], ["Al", 0.5243, 0.7226, 0.5734], ["O", 0.6127, 0.2102, 0.5251], ["O", 0.0479, 0.5263, 0.652], ["O", 0.7688, 0.4888, 0.9427], ["O", 0.0668, 0.1269, 0.7054], ["Al", 0.7224, 0.5845, 0.6127], ["O", 0.2743, 0.9959, 0.8667], ["O", 0.6897, 0.0249, 0.775], ["O", 0.5784, 0.5977, 0.9088], ["O", 0.3757, 0.5609, 0.7395], ["Al", 0.8345, 0.3528, 0.9463], ["Al", 0.1538, 0.4112, 0.6364], ["O", 0.475, 0.0059, 0.6592], ["Al", 0.7865, 0.051, 0.8184], ["O", 0.0665, 0.1802, 0.5661], ["Al", 0.0579, 0.8666, 0.8765], ["Al", 0.6621, 0.3531, 0.6222], ["O", 0.2015, 0.0357, 0.5207], ["O", 0.8105, 0.7313, 0.7381], ["O", 0.5469, 0.2754, 0.8356]]}, "structure_after_r2scan": {"lattice_angstrom": [[11.782, 0.0, 0.0], [0.0, 11.782, 0.0], [0.0, 0.0, 32.999]], "sites_fractional": [["Ga", 0.9504, 0.9837, 0.4464], ["In", 0.257, 0.2637, 0.4579], ["Ga", 0.0257, 0.5202, 0.4389], ["In", 0.2426, 0.7525, 0.445], ["Ga", 0.4941, 0.9806, 0.4347], ["In", 0.6934, 0.2165, 0.4544], ["Ga", 0.4749, 0.4855, 0.4352], ["In", 0.7638, 0.7578, 0.4492], ["As", 0.1217, 0.365, 0.403], ["As", 0.3731, 0.1289, 0.4048], ["As", 0.1018, 0.881, 0.4047], ["As", 0.379, 0.6336, 0.3988], ["As", 0.613, 0.3661, 0.4017], ["As", 0.8648, 0.1332, 0.4051], ["As", 0.6215, 0.8575, 0.3984], ["As", 0.8905, 0.6362, 0.4], ["Ga", 0.9967, 0.2488, 0.3591], ["In", 0.2444, 0.0011, 0.359], ["Ga", 0.0012, 0.7552, 0.3558], ["In", 0.2465, 0.495, 0.3573], ["Ga", 0.4946, 0.2456, 0.3572], ["In", 0.75, 0.9993, 0.3573], ["Ga", 0.4998, 0.7474, 0.3544], ["In", 0.7532, 0.5009, 0.3592], ["As", 0.1151, 0.125, 0.3124], ["As", 0.385, 0.375, 0.3124], ["As", 0.1151, 0.625, 0.3124], ["As", 0.385, 0.875, 0.3124], ["As", 0.6151, 0.125, 0.3124], ["As", 0.885, 0.375, 0.3124], ["As", 0.6151, 0.625, 0.3124], ["As", 0.885, 0.875, 0.3124], ["Ga", 0.0, 0.0, 0.2678], ["In", 0.25, 0.25, 0.2678], ["Ga", 0.0, 0.5, 0.2678], ["In", 0.25, 0.75, 0.2678], ["Ga", 0.5, 0.0, 0.2678], ["In", 0.75, 0.25, 0.2678], ["Ga", 0.5, 0.5, 0.2678], ["In", 0.75, 0.75, 0.2678], ["As", 0.1151, 0.375, 0.2231], ["As", 0.385, 0.125, 0.2231], ["As", 0.1151, 0.875, 0.2231], ["As", 0.385, 0.625, 0.2231], ["As", 0.6151, 0.375, 0.2231], ["As", 0.885, 0.125, 0.2231], ["As", 0.6151, 0.875, 0.2231], ["As", 0.885, 0.625, 0.2231], ["Ga", 0.0, 0.25, 0.1785], ["In", 0.25, 0.0, 0.1785], ["Ga", 0.0, 0.75, 0.1785], ["In", 0.25, 0.5, 0.1785], ["Ga", 0.5, 0.25, 0.1785], ["In", 0.75, 0.0, 0.1785], ["Ga", 0.5, 0.75, 0.1785], ["In", 0.75, 0.5, 0.1785], ["As", 0.1151, 0.125, 0.1339], ["As", 0.385, 0.375, 0.1339], ["As", 0.1151, 0.625, 0.1339], ["As", 0.385, 0.875, 0.1339], ["As", 0.6151, 0.125, 0.1339], ["As", 0.885, 0.375, 0.1339], ["As", 0.6151, 0.625, 0.1339], ["As", 0.885, 0.875, 0.1339], ["Ga", 0.002, 0.9964, 0.0892], ["In", 0.2517, 0.2465, 0.0892], ["Ga", 0.0024, 0.5041, 0.0892], ["In", 0.2559, 0.7444, 0.0874], ["Ga", 0.503, 0.9972, 0.0923], ["In", 0.7492, 0.2519, 0.0864], ["Ga", 0.4914, 0.5052, 0.0899], ["In", 0.7573, 0.7482, 0.0879], ["As", 0.1228, 0.3797, 0.0435], ["As", 0.3927, 0.1184, 0.0473], ["As", 0.1269, 0.8848, 0.0427], ["As", 0.3737, 0.6064, 0.0405], ["As", 0.6028, 0.3805, 0.0465], ["As", 0.8964, 0.1248, 0.0432], ["As", 0.6211, 0.8847, 0.0471], ["As", 0.8996, 0.6275, 0.0408], ["Ga", 0.9701, 0.2951, 0.0046], ["In", 0.2686, 0.0051, 0.9973], ["Ga", 0.0521, 0.7319, 0.0018], ["In", 0.2652, 0.4231, 0.9847], ["Ga", 0.5037, 0.2426, 0.0023], ["In", 0.7392, 0.0284, 0.0017], ["Ga", 0.5189, 0.7324, 0.013], ["In", 0.7402, 0.5081, 0.0045], ["O", 0.9116, 0.8891, 0.7119], ["O", 0.8456, 0.5403, 0.868], ["Al", 0.376, 0.2623, 0.7418], ["O", 0.7911, 0.4196, 0.6168], ["O", 0.5945, 0.1276, 0.8886], ["Al", 0.9874, 0.6132, 0.8694], ["O", 0.8318, 0.2445, 0.4997], ["O", 0.578, 0.8993, 0.5065], ["O", 0.4649, 0.8793, 0.8796], ["Al", 0.4104, 0.5368, 0.9056], ["O", 0.8865, 0.0062, 0.7804], ["O", 0.6223, 0.5962, 0.5654], ["O", 0.7307, 0.2791, 0.738], ["Al", 0.7096, 0.5343, 0.894], ["Si", 0.9309, 0.7551, 0.7269], ["O", 0.7369, 0.4304, 0.5175], ["Al", 0.8636, 0.4963, 0.817], ["Si", 0.4553, 0.8424, 0.5073], ["O", 0.4983, 0.7796, 0.9571], ["O", 0.1823, 0.6037, 0.5578], ["Si", 0.2367, 0.9017, 0.538], ["O", 0.991, 0.3401, 0.7149], ["O", 0.1308, 0.7217, 0.8672], ["O", 0.1148, 0.2238, 0.4978], ["Al", 0.7882, 0.8058, 0.8779], ["Al", 0.6867, 0.2471, 0.8678], ["Al", 0.651, 0.5491, 0.5158], ["Al", 0.0395, 0.1386, 0.6187], ["Si", 0.7464, 0.5843, 0.743], ["Al", 0.5393, 0.9747, 0.6083], ["O", 0.3211, 0.6393, 0.8822], ["Al", 0.4509, 0.4751, 0.6132], ["O", 0.6247, 0.5594, 0.723], ["Al", 0.3455, 0.4895, 0.7877], ["O", 0.4186, 0.6363, 0.6054], ["O", 0.6913, 0.9792, 0.6225], ["O", 0.0808, 0.529, 0.9007], ["Al", 0.8463, 0.6889, 0.5415], ["Al", 0.6039, 0.2508, 0.7149], ["O", 0.9824, 0.9378, 0.5662], ["Al", 0.7971, 0.9791, 0.7382], ["O", 0.3077, 0.5458, 0.945], ["O", 0.6203, 0.1665, 0.9746], ["O", 0.7628, 0.2599, 0.9115], ["O", 0.9066, 0.4363, 0.4609], ["Al", 0.8694, 0.932, 0.5303], ["O", 0.3596, 0.1798, 0.8855], ["O", 0.1275, 0.9894, 0.7684], ["O", 0.9909, 0.3244, 0.8686], ["O", 0.269, 0.4431, 0.6097], ["Al", 0.9472, 0.0293, 0.6793], ["O", 0.7243, 0.7025, 0.6307], ["O", 0.4838, 0.0209, 0.9469], ["Al", 0.0672, 0.3766, 0.9082], ["Al", 0.9171, 0.4498, 0.5896], ["O", 0.0396, 0.7655, 0.6198], ["O", 0.0527, 0.3812, 0.5937], ["O", 0.7623, 0.04, 0.5336], ["O", 0.2182, 0.638, 0.6682], ["O", 0.9254, 0.7534, 0.8805], ["Al", 0.749, 0.1171, 0.6421], ["O", 0.5617, 0.8316, 0.5904], ["O", 0.9019, 0.1269, 0.6372], ["O", 0.0732, 0.9275, 0.9169], ["O", 0.8547, 0.888, 0.4762], ["Al", 0.4928, 0.5001, 0.7107], ["O", 0.8488, 0.4949, 0.7246], ["Al", 0.2984, 0.2274, 0.9286], ["O", 0.2478, 0.189, 0.7249], ["Al", 0.7107, 0.8291, 0.6054], ["Al", 0.5246, 0.0265, 0.766], ["O", 0.0211, 0.1504, 0.8103], ["O", 0.4278, 0.4081, 0.8814], ["O", 0.1135, 0.5367, 0.7351], ["O", 0.5345, 0.4933, 0.4887], ["O", 0.1237, 0.6847, 0.9592], ["O", 0.7452, 0.6573, 0.5002], ["O", 0.6532, 0.4164, 0.8626], ["O", 0.1202, 0.2383, 0.6452], ["O", 0.517, 0.3226, 0.5935], ["O", 0.4085, 0.264, 0.5191], ["O", 0.8553, 0.5822, 0.5779], ["O", 0.3846, 0.2904, 0.9696], ["O", 0.6494, 0.2258, 0.663], ["O", 0.9984, 0.5678, 0.8171], ["Al", 0.0937, 0.6161, 0.7797], ["Al", 0.7606, 0.1868, 0.5441], ["O", 0.9755, 0.6688, 0.6918], ["O", 0.4066, 0.7868, 0.6759], ["Al", 0.9927, 0.4973, 0.7036], ["O", 0.2735, 0.9604, 0.6978], ["O", 0.0558, 0.9886, 0.637], ["O", 0.204, 0.3876, 0.6871], ["O", 0.3913, 0.4885, 0.5527], ["O", 0.0189, 0.9303, 0.8342], ["Si", 0.062, 0.8887, 0.6017], ["O", 0.7326, 0.2123, 0.5946], ["O", 0.7551, 0.9203, 0.8507], ["Al", 0.6133, 0.0396, 0.5183], ["O", 0.1984, 0.7971, 0.5081], ["O", 0.2338, 0.5962, 0.8027], ["Al", 0.0747, 0.657, 0.6521], ["Al", 0.1127, 0.6707, 0.5175], ["O", 0.1309, 0.6093, 0.4681], ["Al", 0.1944, 0.6243, 0.9175], ["O", 0.9452, 0.3902, 0.5372], ["Al", 0.081, 0.3197, 0.5445], ["O", 0.5946, 0.0726, 0.4632], ["Si", 0.0253, 0.0187, 0.7981], ["O", 0.2215, 0.1069, 0.9474], ["O", 0.7876, 0.1728, 0.8351], ["Al", 0.1861, 0.0474, 0.7252], ["Si", 0.377, 0.92, 0.8449], ["O", 0.7102, 0.9902, 0.9415], ["O", 0.5011, 0.1647, 0.7459], ["O", 0.6439, 0.6554, 0.9898], ["O", 0.4798, 0.4903, 0.8118], ["Si", 0.2544, 0.4895, 0.563], ["O", 0.4, 0.8689, 0.4615], ["O", 0.7966, 0.0554, 0.6937], ["O", 0.4627, 0.7131, 0.5213], ["Al", 0.4693, 0.1462, 0.8561], ["Al", 0.2635, 0.7029, 0.8392], ["O", 0.709, 0.7037, 0.9024], ["O", 0.1988, 0.3384, 0.9292], ["O", 0.3726, 0.9068, 0.5398], ["O", 0.4869, 0.3497, 0.7143], ["Si", 0.4024, 0.9197, 0.6886], ["O", 0.2034, 0.3947, 0.5324], ["O", 0.9759, 0.7115, 0.5209], ["Si", 0.6039, 0.0769, 0.9353], ["Al", 0.8577, 0.3449, 0.7426], ["O", 0.8867, 0.3593, 0.7959], ["O", 0.753, 0.558, 0.7906], ["Al", 0.93, 0.2479, 0.8307], ["O", 0.5261, 0.0697, 0.5658], ["O", 0.3517, 0.4137, 0.4607], ["O", 0.3372, 0.8146, 0.8176], ["O", 0.8191, 0.337, 0.999], ["O", 0.9778, 0.3409, 0.9499], ["O", 0.5981, 0.4769, 0.6322], ["O", 0.1914, 0.8883, 0.5835], ["Al", 0.2056, 0.9852, 0.9148], ["Al", 0.3623, 0.6672, 0.6532], ["Al", 0.1201, 0.2544, 0.7007], ["O", 0.2931, 0.8958, 0.9474], ["Al", 0.604, 0.6881, 0.9396], ["O", 0.019, 0.7385, 0.7637], ["Si", 0.5197, 0.4004, 0.8454], ["O", 0.9789, 0.0413, 0.499], ["Al", 0.2457, 0.5221, 0.7049], ["Al", 0.4334, 0.8905, 0.9307], ["O", 0.478, 0.9357, 0.7297], ["Si", 0.0847, 0.1031, 0.5203], ["O", 0.452, 0.0266, 0.8189], ["Al", 0.507, 0.219, 0.555], ["O", 0.3219, 0.3474, 0.7795], ["O", 0.4071, 0.5243, 0.6669], ["Al", 0.4182, 0.4085, 0.5091], ["O", 0.7944, 0.8215, 0.5596], ["Si", 0.8539, 0.3832, 0.5005], ["Al", 0.512, 0.6988, 0.5716], ["O", 0.627, 0.2048, 0.5204], ["O", 0.0387, 0.507, 0.6513], ["O", 0.7627, 0.4846, 0.9412], ["O", 0.0544, 0.1074, 0.7051], ["Al", 0.7162, 0.5645, 0.611], ["O", 0.2669, 0.973, 0.8668], ["O", 0.6772, 0.0061, 0.7729], ["O", 0.5542, 0.5695, 0.914], ["O", 0.3646, 0.5437, 0.7382], ["Al", 0.8261, 0.3483, 0.9442], ["Al", 0.145, 0.3906, 0.6364], ["O", 0.455, 0.9911, 0.6501], ["Al", 0.7729, 0.0293, 0.817], ["O", 0.0584, 0.1662, 0.5649], ["Al", 0.0448, 0.8482, 0.8751], ["Al", 0.6577, 0.3326, 0.6214], ["O", 0.1952, 0.0231, 0.5194], ["O", 0.7997, 0.7128, 0.7361], ["O", 0.5457, 0.2632, 0.8346]]}, "definitions": "The barrier for holes is the channel's valence edge less the insulator's, and that for electrons is the insulator's conduction edge less the channel's. By our own rule, the glass's valence edge passes over one filled level for every 20 anions, which in oxides usually puts it 0.2 to 0.7 eV under the highest, and with nitrogen can put it further. Its conduction edge passes over up to as many empty levels that are spread over fewer than ten atoms.", "run_times": ["r²SCAN and HSE06 on the channel's crystal in our DFT code (8 atoms): 279 s on 16 vCPUs (AMD EPYC).", "melt, quench and vibrations of the glass with PET-MAD, 6 runs (117 atoms): 1,820 to 1,961 s each on 4 vCPUs (AMD EPYC).", "r²SCAN relaxation of the glass in our DFT code, 6 runs (117 atoms): 81 to 266 s each on 16 vCPUs (AMD EPYC).", "levels of the glass in our DFT code, once with HSE06 and twice with dielectric-dependent PBE0, 6 runs (117 atoms): 115 to 319 s each on 16 vCPUs (AMD EPYC).", "melt and quench of the insulator on the channel with PET-MAD, 10 runs (269 atoms): 1,323 to 1,539 s each on 16 vCPUs (AMD EPYC).", "r²SCAN relaxation of the stack in our DFT code, 10 runs (269 atoms): 243 to 863 s each on 16 vCPUs (AMD EPYC, Intel Xeon)."]}